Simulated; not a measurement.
{"material": "amorphous Co₅₁B₂₅Cr₁₆Al₈", "nominal_atomic_percent": {"Al": 8.0, "B": 25.0, "Co": 51.0, "Cr": 16.0}, "how_its_cells_were_made": "The learned potential PET-OMat-S 1.0 cooled 4 melts of about 100 atoms (starting temperature 2600 to 3000 K) at 72 to 82 K/ps, with its pressure corrected to DFT's, to 45% of their starting temperature, and then to 300 K in a few ps. VASP, in r²SCAN at one k-point, with collinear spin from a ferromagnetic start, then relaxed each glass's atoms and volume at 0 K. So fast a quench leaves more disorder than a real glass has, and the composition may really crystallise or unmix.", "cell": "Number 1 of 4. One cell's values scatter about the glass's.", "atoms_in_the_cell": {"Al": 8, "B": 25, "Co": 51, "Cr": 16}, "structure": {"method": "A learned potential's quench, relaxed in r²SCAN by VASP.", "cubic_cell_side_angstrom": 9.978, "positions_angstrom": {"Al": [[0.88, 1.21, 4.82], [3.57, 2.82, 8.47], [4.3, 4.31, 4.35], [5.55, 8.84, 3.75], [3.96, 7.0, 7.36], [1.03, 6.77, 7.23], [5.31, 0.75, 7.74], [3.83, 2.63, 2.19]], "B": [[5.43, 9.77, 1.56], [1.97, 5.82, 1.4], [4.79, 5.09, 8.71], [8.34, 8.71, 0.24], [1.03, 4.47, 8.67], [8.81, 0.58, 5.62], [0.99, 2.57, 1.09], [2.53, 9.52, 0.08], [9.86, 7.81, 0.17], [0.18, 7.82, 3.72], [6.77, 7.67, 9.48], [7.21, 1.51, 8.93], [8.89, 9.69, 7.13], [0.38, 3.94, 4.75], [1.52, 0.67, 8.69], [7.34, 1.1, 4.62], [3.07, 3.73, 6.45], [8.18, 4.04, 1.98], [2.65, 7.82, 9.21], [9.21, 4.5, 6.01], [3.21, 8.57, 3.68], [7.43, 5.72, 2.04], [5.68, 0.76, 5.18], [6.3, 5.19, 5.21], [7.32, 9.8, 7.94]], "Co": [[7.33, 1.56, 6.75], [4.52, 2.25, 6.01], [7.33, 4.13, 6.65], [4.92, 4.72, 6.67], [9.3, 8.31, 1.98], [6.68, 9.74, 9.84], [6.35, 3.08, 4.84], [2.51, 1.52, 0.3], [1.8, 7.94, 1.14], [2.79, 5.05, 8.01], [2.27, 4.08, 0.4], [6.04, 3.12, 8.36], [1.79, 1.68, 2.66], [7.29, 4.25, 0.08], [8.83, 2.61, 5.16], [2.39, 1.6, 6.8], [1.37, 9.28, 3.21], [3.3, 9.54, 8.2], [6.59, 6.04, 8.19], [1.01, 6.25, 9.56], [3.45, 9.87, 1.97], [8.17, 6.42, 6.16], [8.96, 0.36, 9.03], [9.52, 8.46, 5.6], [5.88, 8.4, 7.83], [5.56, 1.31, 3.19], [0.94, 3.72, 6.78], [0.99, 8.73, 8.86], [8.3, 6.53, 0.31], [5.78, 6.02, 0.63], [1.9, 7.96, 5.2], [5.93, 6.15, 3.37], [9.08, 0.07, 3.75], [4.02, 6.88, 4.59], [2.48, 5.47, 5.57], [2.32, 3.02, 4.73], [3.48, 6.22, 0.03], [6.06, 3.98, 2.36], [8.57, 2.96, 8.29], [6.39, 2.09, 0.91], [0.77, 2.5, 9.03], [4.73, 3.85, 0.33], [0.03, 1.39, 7.08], [8.55, 7.93, 8.11], [1.78, 4.42, 3.03], [5.96, 7.07, 5.8], [7.71, 2.26, 2.99], [3.88, 5.23, 2.16], [4.25, 7.52, 2.15], [4.64, 1.07, 0.06], [2.05, 6.78, 3.2]], "Cr": [[6.72, 7.92, 1.66], [8.12, 4.76, 4.06], [9.7, 5.9, 2.42], [4.17, 9.22, 5.93], [9.87, 2.96, 2.91], [4.63, 8.42, 9.95], [7.11, 9.17, 5.86], [7.54, 0.08, 2.07], [3.42, 0.69, 4.33], [0.27, 6.06, 4.89], [8.76, 2.19, 0.7], [0.5, 0.29, 1.01], [1.42, 9.42, 6.75], [9.05, 5.28, 8.13], [9.81, 4.35, 0.53], [7.97, 7.43, 3.89]]}}, "density": {"method": "The volume that VASP's r²SCAN gave after the learned potential's quench.", "known_error": "Against 31 measured amorphous metals it was 3% high on average, and its root-mean-square error in a change was 9%.", "g_per_cm3": 7.23}}